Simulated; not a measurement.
{"formula": "Ca2ZnSbAs", "space_group": "P2_1/m", "property": "large polarons", "method": {"name": "r²SCAN+rVV10, by Fröhlich's model and Feynman's solution of it, from the band masses, the Born charges and the vibrations at Γ, with the response to a field in r²SCAN", "program": "dft", "known_error": "In our tests on six simple semiconductors and halides, the electrons' coupling lay within 20% of the value that follows from measurements in five (listed by Devreese, arXiv:cond-mat/0004497) and was half of it in CuCl (whose measured phonon we took from memory), and holes, edges of d or f bands and compounds of Pb, Bi or Po weren't tested."}, "notes": ["Spin–orbit coupling is left out. Where an edge is made of the levels of Sb or As, other than s levels, it can change that carrier's mass severalfold, and the other values change with the mass.", "Masses are in electron masses, at the polar phonons' energy from each band edge, and α is the Fröhlich coupling. The model leaves out short-range forces, which can trap a carrier whatever its α.", "Here k is in the reciprocal vectors of the cell that is given.", "The remaining notes are on the crystal's structure and ground state.", "Without spin–orbit coupling, a narrow gap in r²SCAN+rVV10 of a compound of Sb, Te, Hg or Tl can be too wide as well as too narrow."], "caution": "Some of these results are doubtful; see the notes after them.", "values": {"electron_frohlich_coupling": 0.857, "electron_polaron_binding_meV": 22, "electron_polaron_mass_m_e": 0.81, "hole_frohlich_coupling": 0.546, "hole_polaron_binding_meV": 14, "hole_polaron_mass_m_e": 0.23, "mean_longitudinal_polar_phonon_meV": 25}, "structure": {"cell": {"a": 7.446, "b": 4.3, "c": 8.848, "beta": 106.04}, "sites": [["Ca", "2e", 0.1772, 0.25, 0.3967], ["Ca", "2e", 0.2219, 0.25, 0.9696], ["Zn", "2e", 0.504, 0.25, 0.7301], ["Sb", "2e", 0.706, 0.25, 0.3043], ["As", "2e", 0.8295, 0.25, 0.8222]], "relaxed_in": "r²SCAN+rVV10", "starting_structure": "a calculated one from the Alexandria database"}, "ground_state": {"method": "r²SCAN+rVV10", "program": "dft", "energy_above_hull_meV_per_atom": 68, "magnetic_order": "none"}, "notes_on_the_results": {"notes": ["ε∞ is 9.85 and ε₀ is 16.7, and 1/ε∞ − 1/ε₀, as a mean over directions, is 0.0422. The longitudinal polar modes that screen most lie between 15 and 35 meV.", "Electrons, at a point near k = (0.27, 0.49, −0.06): the conductivity mass is 0.69, and α uses ⟨√m⟩² = 0.72, over 2 bands. Summed over the polar modes, α is 0.86, and with a mean phonon of 25 meV the length √(ħ/2mω) is 14.6 Å. The polaron is bound by 21.5 meV, and its mass is 0.81. By direction and band, the masses run from about 0.28 to 1.3 or more, so one mass stands for them only roughly.", "Holes, at Γ: the conductivity mass is 0.20, and α uses ⟨√m⟩² = 0.27. Summed over the polar modes, α is 0.55, and with a mean phonon of 25 meV the length √(ħ/2mω) is 23.9 Å. The polaron is bound by 13.5 meV, and its mass is 0.23. With the band's anisotropy, the coupling is taken to add to the polaron's mass as α = 0.70 would in a round band. By direction and band, the masses run from about 0.083 to 0.66 or more, so one mass stands for them only roughly.", "With so narrow a calculated gap, ε∞ and a light band's mass can be far off, and the polarons' values with them."]}, "run_times": {"this_property": ["r²SCAN+rVV10 finite-difference Γ-point phonons with their ground state (10 atoms, 96 k-points): 2.5 min on 16 vCPUs (Intel Xeon).", "r²SCAN DFPT permittivity and Born charges with their ground state (10 atoms, 96 k-points, 546-point k-mesh for the density and further k-points of its own for the field's response): 3.6 min on 16 vCPUs (AMD EPYC).", "r²SCAN+rVV10 single point with band energies, 2 runs (10 atoms, 96 k-points): 7 s (bands at 105 k-points) and 21 s (bands at 393 k-points) on 16 vCPUs.", "r²SCAN+rVV10 single point with band energies, 3 runs (10 atoms, 96 k-points): from 23 s to 28 s (both of those: bands at 1 k-point) on 4 vCPUs (Intel Xeon), summing to 77 s.", "Together these used 1.8 vCPU-hours."]}}